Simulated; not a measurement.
{"formula": "Sr6FeN5", "space_group": "P6_3/mcm", "property": "band gap and magnetic moments under pressure", "method": {"name": "r²SCAN, from cells of slightly less and more volume with the shape and atoms relaxed, at 0 K", "program": "dft", "known_error": "In our tests of r²SCAN on nine mostly stiff crystals without moments, the gap's dE/d ln V was on average 1.0 eV from the measured one and its dE/dP 7 meV per GPa, though a soft crystal's error per GPa can be many times that, and those tests say nothing of a magnet's slopes."}, "notes": ["The remaining notes are on the crystal's structure and ground state.", "r²SCAN can choose the wrong magnetic order, or give one to a crystal that really has none."], "caution": "Some of these results are doubtful; see the notes after them.", "values": {"gap_slope_with_pressure_meV_per_GPa": 3.0, "gap_slope_with_log_volume_eV": -0.2, "least_direct_gap_slope_with_log_volume_eV": null, "log_moment_slope_with_log_volume": 0.2, "hydrostatic_bulk_modulus_GPa": 67.9}, "structure": {"cell": {"a": 6.606, "c": 13.06}, "sites": [["Sr", "12k", 0.3975, 0, 0.1221], ["Fe", "2a", 0, 0, 0.25], ["N", "4d", "1/3", "2/3", 0], ["N", "6g", 0.727, 0, 0.25]], "relaxed_in": "r²SCAN", "starting_structure": "a guess, made by putting other elements into another crystal's structure, and relaxing or resizing it with learned potentials"}, "ground_state": {"method": "r²SCAN", "program": "dft", "energy_above_hull_meV_per_atom": 19, "band_gap_eV": 0.36, "magnetic_order": "antiferromagnetic", "kind_of_order_is_decided_in_this_method": false}, "notes_on_the_results": {"notes": ["With 1% less and more volume (steps of 0.01 in ln V), and the shape and atoms relaxed, in the same magnetic order, the pressure changes by +0.69 and −0.66 GPa, which is a bulk modulus of 67.9 GPa. Each 1% of volume changes a by 0.33% and c by 0.34%.", "The r²SCAN gap changes by +2 meV when squeezed and by −2 meV when stretched, so dE/d ln V is −0.20 eV and dE/dP is 3.0 meV per GPa.", "The least direct gap is given no slope, since the cell folds the bands of a smaller one.", "The integral of the spin density's size, which is 0.29 μB per atom, changes by −0.20% when squeezed and by +0.20% when stretched, so d ln m/d ln V is 0.20.", "A slope of under 1 eV in the volume is within the method's error, so even its sign is unsure.", "The remaining notes are on the crystal's structure and ground state.", "A distortion to a lower symmetry shifts atoms by up to 0.09 Å, which is averaged out in the structure that is given.", "Without a U, the gap in r²SCAN of a compound with moments on an open d shell can be several times too narrow."]}, "run_times": {"this_property": ["r²SCAN relaxation in a fixed cell, 7 runs (96 atoms, 24 k-points, spin-polarised): from 8.2 min (4 steps) to 14 min (7 steps) on 16 vCPUs (AMD EPYC), summing to 75 min.", "r²SCAN single point, 3 runs (48 atoms, 48 k-points, spin-polarised): 78 to 89 s each on 16 vCPUs (AMD EPYC), summing to 4.2 min.", "r²SCAN single point with band energies, 3 runs (48 atoms, 48 k-points, bands at 42 k-points, spin-polarised): 2.5 to 2.6 min each on 16 vCPUs (AMD EPYC), summing to 7.7 min.", "Together these used 23 vCPU-hours."]}}